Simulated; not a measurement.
{"formula": "Ba3Zn2Si2", "space_group": "C2/m", "property": "plasma frequency and Fermi velocity", "method": {"name": "r²SCAN", "program": "The DFT code and BoltzTraP2 26.3.1", "known_error": "In our tests on 28 metals, its plasma frequencies missed the measured ones by 13% in the median and were mostly too high, most of all in the magnets Fe and FeSn, at 1.7 and 2.6 times the measured."}, "notes": ["BoltzTraP2 interpolated the bands from 1897 irreducible k-points. The sums over the Fermi surface are at 300 K, without spin–orbit coupling. The plasma frequency is Drude's, unscreened. All electrons are taken to have one mean free path λ, which isn't calculated. Correlations that make electrons heavier are left out."], "structure": {"cell": {"a": 12.228, "b": 4.92, "c": 7.719, "beta": 112.86}, "sites": [["Ba", "2a", 0, 0, 0], ["Ba", "4i", 0.1762, 0, 0.6161], ["Zn", "4i", 0.306, 0, 0.0814], ["Si", "4i", 0.4904, 0, 0.6525]], "relaxed_in": "r²SCAN", "starting_structure": "a calculated one from the Alexandria database"}, "values": {"plasma_frequency_eV": 2.04, "rms_fermi_velocity_1e5_m_per_s": 2.82, "resistivity_times_mean_free_path_1e-16_ohm_m2": 37.4, "lowest_plasma_frequency_eV": 1.52, "highest_plasma_frequency_eV": 2.57, "resistivity_times_mean_free_path_along_best_axis_1e-16_ohm_m2": 24.0, "resistivity_times_mean_free_path_along_worst_axis_1e-16_ohm_m2": 56.1}, "ground_state": {"method": "r²SCAN", "program": "dft", "energy_above_hull_meV_per_atom": 76, "magnetic_order": "none"}, "notes_on_the_results": {"notes": ["The plasma frequency is 2.57 eV at 22° from the normal to the ab plane, 1.89 along b and 1.52 at 3° from [10−1], with a root mean square of 2.04. On their own k-mesh, these sums have 0.61 states per eV and atom at the Fermi level.", "The resistivity times λ is 24.0 × 10⁻¹⁶ Ω m² at 19° from the normal to the ab plane, 48.3 along b and 56.1 at 19° from a, with a harmonic mean of 37.4."]}, "run_times": {"this_property": ["r²SCAN single point with band energies, 7 runs (7 atoms, 240 k-points): from 10 s (bands at 109 k-points) to 33 s (bands at 1,897 k-points) on 16 vCPUs (AMD EPYC), summing to 1.8 min.", "BoltzTraP2, band interpolation and Boltzmann transport, 4 runs (7 atoms, 5 bands): from 2 s (109 irreducible k-points) to 14 s (1,897 irreducible k-points) on 4 vCPUs (Intel Xeon), summing to 21 s.", "Together these used 30 vCPU-minutes."]}}